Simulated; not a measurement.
{"formula": "ZrHTeBr", "space_group": "R3m", "property": "one free layer's structure and bands, and the energy to peel it off the crystal", "method": {"name": "r²SCAN+rVV10", "program": "dft", "known_error": "In our tests its exfoliation energies lay within the wide scatter of measurements for three crystals and 35% under the one measurement for a fourth, the gaps of 11 monolayers were on average a fifth narrower than tunnelling spectra give on a substrate (which itself narrows them), and the ionisation energies of three dichalcogenides were within 0.15 eV of the usual values on a substrate, so that with the narrow gaps their affinities came out 0.4 to 0.6 eV too large, while wide-gap BN's ionisation energy was 1.5 eV too small."}, "notes": ["A layer's two faces differ, and the crystal's layers all point one way, so the free layer's energy includes that of the field across it, which the crystal lacks.", "The layer is polar, so its ionisation energies and affinities are for its lower face and then its upper one, by the heights in its structure.", "The layer's values leave out spin–orbit coupling, which can narrow a gap by several tenths of an eV, and move its edges, where they have Te states.", "The shortest contact between the crystal's layers is Te–Br.", "The layer was relaxed with about 14 Å of vacuum between its images, keeping its symmetry, and wasn't tested for distortions or unstable vibrations. Its cell is converged to about 0.3% by its stress, with any steps made between relaxations in fixed cells.", "The space group and the ground state are the bulk crystal's, as are the sizes of the errors in the later notes, though their warnings about the method hold for the layer too.", "The remaining notes are on the crystal's structure and ground state.", "The gap in r²SCAN+rVV10 is typically 20 to 30% too narrow, by our tests.", "With spin–orbit coupling a gap in r²SCAN+rVV10 is usually too narrow, so it needn't be nearer the real one than the gap without."], "caution": "Some of these results are doubtful; see the notes after them.", "structure": {"free_layer": {"layer_group_in_its_standard_setting": "p3m1", "cell": {"a": 3.676, "b": 3.676, "gamma": 120.0}, "columns": ["element", "x", "y", "height_Å"], "atoms": [["Zr", 0.3333, 0.6667, -0.037], ["H", 0.6667, 0.3333, -0.052], ["Te", 0.0, 0.0, 1.93], ["Br", 0.0, 0.0, -1.93]], "relaxed_in": "r²SCAN+rVV10"}, "bulk_crystal": {"cell": {"a": 3.676, "c": 21.736}, "sites": [["Zr", "3a", 0, 0, 0], ["H", "3a", 0, 0, 0.3329], ["Te", "3a", 0, 0, 0.7572], ["Br", "3a", 0, 0, 0.5802]], "relaxed_in": "r²SCAN+rVV10", "starting_structure": "a calculated one from the Alexandria database"}}, "values": {"exfoliation_energy_meV_per_Å2": 18.4, "exfoliation_energy_meV_per_atom": 54, "layer_band_gap_eV": 1.99, "layer_gap_is_direct": false, "layer_least_direct_gap_eV": 2.12, "layer_valence_top_at": "a point 0.2 of the way from Γ to K", "layer_conduction_bottom_at": "a point 0.4 of the way from Γ to K", "layer_ionisation_energy_eV": [4.94, 5.79], "layer_electron_affinity_eV": [2.95, 3.8], "layer_step_in_vacuum_level_eV": 0.85, "layer_magnetic_order": "none", "layer_thickness_between_outermost_nuclei_Å": 3.86, "layer_strain_when_freed_percent": 0.0, "layer_spacing_in_the_crystal_Å": 7.25, "shortest_contact_between_layers_Å": 4.01}, "ground_state": {"method": "r²SCAN+rVV10", "program": "dft", "energy_above_hull_meV_per_atom": 0, "magnetic_order": "none"}, "notes_on_the_results": {"notes": ["Where the edges lie is less sure than the gap, since other valleys may come close.", "The layer's gap in HSE06 isn't given, since that is set up only for a layer with a gap of its own whose two faces' vacuum levels differ by under 0.5 eV.", "In the DFT code's r²SCAN+rVV10, with no dipole correction, the layer's gap is 1.81 eV with spin–orbit coupling and 2.00 eV without. Without the dipole correction, the field of the layer's images can move both these results, so neither can be set against the 1.99 eV that it has with that correction.", "The gap with spin–orbit coupling isn't given as a value, since its run lacks a dipole correction."]}, "run_times": {"this_property": ["r²SCAN+rVV10 single point, 7 runs (4 atoms): from 4 s (36 k-points, cell with vacuum) to 7 s (144 k-points) on 4 vCPUs (AMD EPYC), summing to 39 s.", "r²SCAN+rVV10 relaxation in a fixed cell, 3 runs (4 atoms): from 7 s (36 k-points, cell with vacuum, 4 steps) to 9 s (36 k-points, cell with vacuum, 5 steps) on 4 vCPUs (AMD EPYC), summing to 24 s.", "r²SCAN+rVV10 single point with band energies, 8 runs (4 atoms, 36 k-points, cell with vacuum): from 6 s (bands at 45 k-points) to 14 s (bands at 60 k-points) on 4 vCPUs (AMD EPYC), summing to 73 s.", "r²SCAN+rVV10+SOC single point with band energies (4 atoms, 36 k-points, bands at 13 k-points, cell with vacuum): 9 s on 4 vCPUs (AMD EPYC).", "r²SCAN+rVV10+SOC single point with band energies (4 atoms, 36 k-points, with a search for the band edges over many further k-points, cell with vacuum): 5 s on 16 vCPUs (AMD EPYC).", "Together these used 11 vCPU-minutes."]}}